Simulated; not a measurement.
{"formula": "KB3H8", "space_group": "Cmcm", "property": "electronic permittivity and Born charges", "method": {"name": "HSE06 perturbation theory, with the ions held, on the structure from r²SCAN", "program": "dft", "known_error": "In our tests of HSE06 on 19 crystals without moments, the electronic permittivity was typically 2% from the measured one, and at worst 35% too low."}, "notes": ["The indices and the reflectance, at normal incidence, hold well below the gap and above the vibrations, and the polarisability is by Clausius and Mossotti's relation. A single permittivity is a mean over directions, and the single index and the reflectance follow from the mean electronic permittivity. The principal indices are listed lowest first, and the birefringence is their spread.", "Tensors have x along a and y in the plane of a and b, and a Born tensor is that of the atom at its site's listed position, with a row for each direction of the field. An element's sites are numbered in the structure's order.", "The structure's stability wasn't tested in HSE06.", "The remaining notes are on the crystal's structure and ground state.", "The gap in r²SCAN is typically 20 to 30% too narrow, by our tests."], "caution": "The crystal's structure or ground state is in some doubt; see the notes after the results.", "structure": {"cell": {"a": 7.243, "b": 7.974, "c": 8.046}, "sites": [["K", "4c", 0, 0.1657, 0.25], ["B", "4c", 0, 0.5912, 0.25], ["B", "8f", 0, 0.2172, 0.6383], ["H", "8f", 0, 0.3612, 0.5738], ["H", "8g", 0.1397, 0.5097, 0.25], ["H", "16h", 0.1408, 0.1552, 0.5872]], "relaxed_in": "r²SCAN", "starting_structure": "a measured one from the Crystallography Open Database"}, "values": {"electronic_permittivity": 2.5, "refractive_index": 1.58, "principal_refractive_indices": [1.534, 1.592, 1.615], "birefringence": 0.081, "reflectance_below_the_gap": 0.051, "electronic_polarisability_Å3_per_formula_unit": 9.24, "electronic_permittivity_tensor": [[2.35, 0, 0], [0, 2.54, 0], [0, 0, 2.61]], "born_charges_e": [{"site": "K", "mean": 1.24, "tensor": [[1.19, 0, 0], [0, 1.25, 0], [0, 0, 1.27]]}, {"site": "B1", "mean": 0.68, "tensor": [[0.26, 0, 0], [0, 0.67, 0], [0, 0, 1.11]]}, {"site": "B2", "mean": 0.02, "tensor": [[0.24, 0, 0], [0, 0.07, 0.21], [0, 0.25, -0.25]]}, {"site": "H1", "mean": -0.18, "tensor": [[0.08, 0, 0], [0, -0.26, 0.12], [0, -0.15, -0.35]]}, {"site": "H2", "mean": -0.27, "tensor": [[-0.34, 0.1, 0], [0.19, -0.3, 0], [0, 0, -0.18]]}, {"site": "H3", "mean": -0.26, "tensor": [[-0.35, 0.07, 0.07], [0.12, -0.23, -0.14], [0.13, -0.14, -0.21]]}]}, "ground_state": {"method": "r²SCAN", "program": "dft", "energy_above_hull_meV_per_atom": 56, "magnetic_order": "none"}, "notes_on_the_results": {"notes": ["The remaining notes are on the crystal's structure and ground state.", "Its volume ends 6% smaller than in the measured structure from which it began, which is beyond the usual error."]}, "run_times": {"this_property": ["HSE06 single point (24 atoms, 16 k-points): 10 s on 16 vCPUs (Intel Xeon).", "HSE06 DFPT permittivity and Born charges with their ground state (24 atoms, 16 k-points, further k-points of its own for the field's response): 51 s on 16 vCPUs (Intel Xeon).", "Together these used 16 vCPU-minutes."]}}